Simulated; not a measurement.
{"formula": "MnNi2Pd", "space_group": "P4/mmm", "property": "relaxed structure and formation energy", "method": {"name": "r²SCAN", "program": "dft", "known_error": "On magnetic metals in our tests, it missed measured formation enthalpies by 0.08 eV per atom and volumes by 2% on average. Its competing phases and elements may have used any of our builds. Put on one zero, their energies agreed within 0.13 meV per atom in nine of ten, but about one magnetic run in fifty ended in another state."}, "notes": ["A learned potential took the relaxation's first steps, and DFT finished it. No distortion of lower symmetry was looked for, except any that an order of spins or orbitals brings, so the crystal may be unstable against one.", "The hull is built from a list of measured and predicted phases of these elements, in the same method. Most of those were relaxed by a learned potential and then loosely by DFT, which in a few left the potential's cell as it was.", "In our tests the cohesive energies of 22 transition metals missed by 0.4 eV per atom on average, and a compound carries its elements' errors in proportion.", "The states at the Fermi level are averaged over about 0.1 eV.", "The formation energy is relative to antiferromagnetic δ-Mn (lower in r²SCAN than its usual form), ferromagnetic fcc Ni and fcc Pd (ferromagnetic in r²SCAN, unlike the real metal; the moments lower that metal by about 10 meV per Pd atom).", "Our list of phases has no other structure of this formula, so none was compared.", "r²SCAN can give a metal moments that are too large, or that the real one lacks, and can choose the wrong order."], "values": {"formation_energy_eV_per_atom": -0.215, "energy_above_hull_meV_per_atom": 61, "cohesive_energy_eV_per_atom": 4.37, "band_gap_eV": 0.0, "states_at_fermi_level_per_eV_per_atom": 0.48, "unenhanced_sommerfeld_coefficient_mJ_per_K2_per_mol_of_atoms": 1.13, "density_g_per_cm3": 9.28, "volume_Å3_per_atom": 12.47, "magnetic_order": "ferromagnetic", "kind_of_order_is_decided_in_this_method": true, "net_moment_μB_per_formula_unit": 5.48, "dimensions_of_bonding": 3, "is_polar": false, "nearest_neighbours_Å": {"Mn–Ni": 2.6, "Ni–Pd": 2.6}, "neighbours": {"Mn": "8 Ni at 2.60 Å and 4 Pd at 2.61 Å [cuboctahedron]", "Ni": "4 Mn at 2.60 Å, 4 Pd at 2.60 Å and 4 Ni at 2.61 Å [cuboctahedron]", "Pd": "8 Ni at 2.60 Å and 4 Mn at 2.61 Å [cuboctahedron]"}, "shortest_distances_of_other_pairs_Å": {"Mn–Mn": 3.66, "Pd–Pd": 3.66}, "lowest_mixture_of_other_formulas": [{"formula": "Mn7Pd9", "space_group": "I4/mmm", "share_of_atoms": 0.444, "formation_energy_eV_per_atom": -0.521, "structure_is_from": "the Materials Project"}, {"formula": "Ni", "share_of_atoms": 0.333}, {"formula": "MnNi3", "space_group": "Pm-3m", "share_of_atoms": 0.222, "formation_energy_eV_per_atom": -0.203, "structure_is_from": "the Materials Project"}], "energy_above_that_mixture_meV_per_atom": 61}, "structure": {"cell": {"a": 3.693, "c": 3.658}, "sites": [["Mn", "1a", 0, 0, 0], ["Ni", "2e", 0, 0.5, 0.5], ["Pd", "1c", 0.5, 0.5, 0]], "relaxed_in": "r²SCAN", "before_relaxation": {"source": "a calculated one from the Alexandria database", "space_group": "P4/mmm", "cell": {"a": 3.71, "c": 3.68}, "sites": [["Mn", "1a", 0, 0, 0], ["Ni", "2e", 0, 0.5, 0.5], ["Pd", "1c", 0.5, 0.5, 0]]}}, "run_times": {"relaxation_and_ground_state": ["The learned potential PET-OMat, first guess at the structure, which DFT may not use (4 atoms): 9 s on 4 vCPUs (AMD EPYC).", "r²SCAN single point, 9 runs (spin-polarised): from 8 s (4 atoms, 180 k-points) to 39 s (8 atoms, 968 k-points) on 4 vCPUs, summing to 3.2 min.", "r²SCAN single point (16 atoms, 256 k-points, spin-polarised, light settings): 9 s on 16 vCPUs (AMD EPYC).", "r²SCAN relaxation (4 atoms, 686 k-points, spin-polarised, 6 steps): 31 s on 4 vCPUs (Intel Xeon).", "r²SCAN relaxation, 3 runs (spin-polarised): from 8 s (8 atoms, 384 k-points, 5 steps) to 14 s (4 atoms, 4,056 k-points, 5 steps) on 16 vCPUs (AMD EPYC), summing to 35 s.", "r²SCAN single point (8 atoms, 432 k-points, spin-polarised, light settings): 36 s on 4 vCPUs (AMD EPYC).", "r²SCAN single point with band energies (4 atoms, 4,056 k-points, bands at 370 k-points, spin-polarised): 25 s on 16 vCPUs (Intel Xeon).", "Together these used 36 vCPU-minutes."]}}